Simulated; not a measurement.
{"step": "Mo((CH3)3CN)2(N(CH3)2)2* → Mo((CH3)3CN)2(CH3NCH2)(N(CH3)2)* + H*", "covered_by": "N(CH3)2*, 4 in the cell, or 2.4 a nm²", "face": "tetragonal MoSi₂(112)", "about": "Part of a network of reactions for the thermal atomic layer deposition of MoSi2 on itself. The slab was cut from the crystal at rev-vdW-DF2's lattice (a = 3.215, c = 7.867 Å), and is 8.3 Å thick, with its lowest 57% of atoms held and Si outermost. In rev-vdW-DF2 it had the lowest surface energy of 19 endings of 9 low-index faces that aren't polar, each in its smallest cell, at chemical potentials midway between those of the film's equilibria with its two neighbouring solids. In rev-vdW-DF2's tests of this slab with Cl, CO and an adatom, a finer k-mesh than the energies' moved an energy of adsorption by up to 0.02 eV (1.8%), a wider cell (where the site was the same) by 0.03 eV (2.3%), and more held layers by 0.09 eV (7.4%), where the percentages are of those energies' mean size. Its outer atoms shift off their symmetric places, in patterns that lie within 0.02 eV a cell of one another. The film is taken to be this form of the crystal, though it may grow in another, or be amorphous.", "method": "Plane-wave PAW DFT in our DFT code. rev-vdW-DF2 made the structures and vibrations, from starts that learned potentials proposed, and r²SCAN+rVV10, optB88-vdW and RPBE are single points on those structures. optB88-vdW is close kin to rev-vdW-DF2, so their agreement shows little. RPBE has no dispersion, so it binds large fragments too weakly, to the slab and to each other. A star marks what is adsorbed. Energies are electronic, with no zero-point energy unless they say so. PET-MAD ran with D3 dispersion. The slab is Mo32Si80, with its lowest 64 atoms held, in a cell of 1.65 nm² by 27.5 Å, with a dipole correction. Its k-mesh is 2×2 shifted for structures and 2×2 shifted for energies, which are extrapolated from a Gaussian smearing of 0.2 eV. Each energy had a search for lower electronic states. rev-vdW-DF2's also tested for a magnet, and the other methods have spin only where it found one. In a bond or a structure the slab's atoms are marked (s) and the layer's (l), and z is from the slab's highest atom under the layer alone. Atoms count as bonded within 1.22 times the sum of their covalent radii plus 0.1 Å, and hollows of different stacking aren't told apart. Wavenumbers are with the slab held still, so by the reduced mass the stretch of a bond to one of its atoms is too low, by up to about half where that atom is much the lighter. The layer is held still too, so the stretch of a heavy atom's bond to one of its light atoms can be several times too low. The layer's copies are spectators, and whatever the equation names is added to them. Every structure has that same count, which stay whole on the slab but are arranged anew, and its energy is taken against the layer alone, as its own search arranged it, which needn't be the lowest way. What is added can squeeze the spectators into the rest of a small cell, which can cost more than on a wide face at this coverage. Only a metal atom that is added, bare or in a complex, may bond to spectators, and not if one of its ligands is their like. Any other bond to one counts as another species, and so as another step. Whether such a layer would form, or last at a process's temperature, isn't tested here. Each reactant and product is at its lowest found, in a cell of its own with the whole layer. But Mo((CH3)3CN)2(N(CH3)2)2* was sought by landing the free molecule, so a lower form may lie behind a barrier. A path may pass through such a form, and the values still count from the given one.", "the_layer_alone_in_rev-vdW-DF2": {"copies_by_their_bonds": {"N to 1 Si": 4}}, "search": "The learned potential PET-MAD began 18 scans and 40 guesses with the bonds half made, tried tops in 64 further arrangements of the spectators, and refined the lowest. A further search put DFT's top on the clean face among the spectators. DFT tried only the lowest few paths, and a lower one may exist. Moves between sites, of the spectators too, are taken to be faster than the step.", "known_errors": ["Against 15 barriers of small molecules on Ru, Rh, Ir and NiAl, derived from measurements (three are those of functionals that match molecular beams, one of them RPBE), the mean absolute error was 0.41 eV (46% of the mean size) in rev-vdW-DF2, 0.50 (55%) in r²SCAN+rVV10, 0.35 (39%) in optB88-vdW and 0.16 (18%) in RPBE. On average rev-vdW-DF2 put the 7 from the gas 0.56 eV (77%) too low, the 5 splittings on the surface 0.29 eV (31%) too low and the 3 recombinations 0.28 eV (22%) too high. In rev-vdW-DF2, 29 differences between them of over 0.2 eV (0.87 on average) were 58% off, and 86% had the right sign. So rev-vdW-DF2 missed our pass mark (0.2 eV and 25%, with differences under 50% off and 85% right in sign). RPBE met it. Trends between faces are barely tested. No measured case had a halogen, a precursor or a large ligand, or was on Mo or a silicide.", "In all 26 whole reactions that were checked against tabulated enthalpies (of metal halides, carbonyls and RuO₄), all four methods put the way from the gaseous precursor to the film too far uphill, by a mean 1.6 to 1.9 eV a molecule (47% to 57% of the mean size). Their spread doesn't show this error, and how it's shared among the steps is unknown.", "That check is of clean faces. Among spectators only two values were checked, water's binding among O on Ru and CO's barrier to burning among O on Rh (with 0.44 of a layer, against the measured 0.5), and the mean absolute error was 0.18 eV (20% of the mean size) in rev-vdW-DF2, 0.33 (37%) in r²SCAN+rVV10, 0.18 (21%) in optB88-vdW and 0.27 (30%) in RPBE. These are too few for a pass.", "A lower arrangement may exist. A fragment that is no step's reactant has seldom had such a start.", "Of 161 random states and tops on covered faces, a search twice as long from another seed found one lower by over 0.1 eV for 29 (18%), by 1.12 eV at most, and only a higher one for 25. It found one for 1 of the 2 that had none.", "In 14 random cases with no spin in the narrower cells, VASP's r²SCAN+rVV10 gave the saddles' heights over their two ends within 0.008 eV of this program's on average (1.0% of their mean size), and 0.04 eV at worst."], "outcome": "The top is a saddle that was converged on DFT's forces, with a negative curvature along its mode. DFT relaxations from its two sides gave the structures before and after it. Those could stop at 0.05 eV/Å, so either may be a shelf and no true minimum.", "top_above_the_reactants_eV": {"covered": {"rev-vdW-DF2": 1.79, "r²SCAN+rVV10": 1.89, "optB88-vdW": 1.76, "RPBE": 2.62, "range": "0.86 eV, 43% of their mean size (0.13 eV without RPBE)"}, "clean": {"rev-vdW-DF2": 1.36, "r²SCAN+rVV10": 1.47, "optB88-vdW": 1.39, "RPBE": 2.11}}, "top_above_the_free_molecule_eV": {"covered": {"rev-vdW-DF2": -0.38, "r²SCAN+rVV10": -0.78, "optB88-vdW": -0.71, "RPBE": 4.57, "range": "5.35 eV, 332% of their mean size (0.40 eV without RPBE)", "signs": "differ, but only by RPBE's"}, "clean": {"rev-vdW-DF2": -1.72, "r²SCAN+rVV10": -1.99, "optB88-vdW": -1.86, "RPBE": 2.05}}, "rise_of_the_top_from_the_clean_face_eV": {"rev-vdW-DF2": 1.34, "r²SCAN+rVV10": 1.21, "optB88-vdW": 1.15, "RPBE": 2.52, "range": "1.37 eV, 88% of their mean size (0.19 eV without RPBE)", "signs": "agree"}, "entrance": "PET-MAD pressed the molecule through the layer onto the slab and lifted it off in several ways, and DFT relaxed only the highest point of the lowest one or two, with the height of its centre held and springs that keep its bonds from stretching far, which can raise it. A point whose layer then moved by over 0.8 Å is passed over, so the easiest way in may be lower. It lay 5.7 Å from the slab, and at -0.15 eV against the free molecule in rev-vdW-DF2. So no clear barrier over the gas was seen, but the potential may hide one further in. The layer moved by up to 0.8 Å in that relaxation, so a point further in may lie higher.", "rates": {"about": "By transition-state theory, at kT/h over the highest in free energy of the top and the two sides, with no tunnelling, diffusion or count of equivalent paths. Where two fragments meet, a constant is per site, and is to be multiplied by both coverages. The adsorbate's atoms vibrate harmonically on a rigid slab, with imaginary modes and those under 50 cm⁻¹ raised to that, which understates the entropy of what is loosely bound. They leave out the layer's own vibrations and the entropy of its arrangements. The products apart have no energy here, so no rise to them is counted.", "°C": [200, 300, 400], "forward": {"rev-vdW-DF2_zero_point_change_to_the_top_eV": -0.12, "rev-vdW-DF2_prefactor_over_the_top_at_300_°C_per_s": "3.0e+11", "log10_rate_constant_per_s": {"rev-vdW-DF2": [-6.4, -3.3, -1.1], "r²SCAN+rVV10": [-7.5, -4.2, -1.8], "optB88-vdW": [-6.0, -3.0, -0.8], "RPBE": [-15.2, -10.6, -7.3], "range": [9.2, 7.6, 6.5], "range_without_RPBE": [1.5, 1.2, 1.0]}}, "from_the_gas": {"about": "Of an ideal gas that is trapped at every collision, and then either leaves or takes this step, on 15 sites a nm². It assumes a free way to where the path begins, which may be a ready hole in the layer, so the real chance may be orders of magnitude lower.", "collisions_per_site_and_s_at_10_Pa": [4500.0, 4100.0, 3700.0], "log10_chance_per_collision_if_the_way_in_is_free": {"rev-vdW-DF2": [-8.3, -9.0, -9.4], "r²SCAN+rVV10": [-4.1, -5.5, -6.4], "optB88-vdW": [-4.9, -6.1, -7.0], "RPBE": [-61.1, -52.6, -46.5], "range": [57.0, 47.1, 40.1], "range_without_RPBE": [4.2, 3.5, 3.0]}}}, "in_rev-vdW-DF2": {"apart": {"Mo((CH3)3CN)2(N(CH3)2)2*": "Mo to 1 Mo and 1 Si; N to 1 Si (×2)"}, "along_the_path": {"before": {"eV_against_the_top_on_the_structures_mesh": -1.25, "parting_C35–H36_Å": 1.1, "bonded": "Mo to 1 Mo and 3 Si; N to 1 Si (×2)"}, "top": {"eV_against_the_top_on_the_structures_mesh": 0.0, "parting_C35–H36_Å": 1.89, "bonded": "Mo to 1 Mo and 3 Si; N to 1 Si (×2); H to 1 Si"}, "after": {"eV_against_the_top_on_the_structures_mesh": -0.17, "parting_C35–H36_Å": 2.52, "bonded": "Mo to 1 Mo and 2 Si; N to 1 Si (×2); H to 1 Si"}}, "at_the_top": {"bonds_to_the_slab_Å": {"Mo1–Si(s)": [2.96, 3.01, 3.07], "Mo1–Mo(s)": [3.14], "N15–Si(s)": [1.73], "H36–Si(s)": [1.59], "N43–Si(s)": [1.86]}, "own_bonds_Å": {"C2–C6": 1.53, "C6–C7": 1.54, "C6–C11": 1.53, "Mo1–N15": 2.05, "C6–N15": 1.49, "C16–C20": 1.54, "C20–C21": 1.53, "C20–C25": 1.54, "Mo1–N29": 1.74, "C20–N29": 1.45, "Mo1–N34": 2.06, "C30–N34": 1.46, "N34–C35": 1.32, "Mo1–N43": 2.3, "C39–N43": 1.48, "N43–C44": 1.49}, "bader_charge_e": -1.37, "bader_charges_e": {"Mo1": 1.73, "C2": 0.02, "C6": 0.35, "C7": 0.02, "C11": 0.01, "N15": -1.51, "C16": 0.02, "C20": 0.38, "C21": 0.02, "C25": 0.03, "N29": -0.99, "C30": 0.34, "N34": -1.15, "C35": 0.5, "C39": 0.28, "N43": -1.34, "C44": 0.28}, "work_function_eV": {"the_layer_alone": 3.87, "with_it": 3.2}, "wavenumbers_cm-1": "193i 58 64 68 81 98 116 123 128 139 142 154 165 180 185 189 216 224 232 256 268 276 281 283 285 292 293 301 314 315 326 331 337 354 357 366 398 404 417 460 480 484 506 521 526 529 538 563 684 747 792 795 814 892 899 904 904 909 916 936 939 946 949 1005 1009 1012 1015 1026 1058 1080 1088 1098 1127 1141 1166 1179 1192 1194 1197 1202 1203 1207 1305 1331 1333 1338 1343 1367 1369 1381 1386 1404 1411 1415 1415 1420 1421 1422 1425 1429 1434 1437 1439 1441 1442 1443 1443 1445 1458 1464 1471 1508 2894 2925 2928 2930 2933 2934 2937 2947 2957 2958 2976 2986 2993 2998 3001 3009 3011 3017 3021 3027 3028 3030 3036 3037 3043 3048 3073 3076 3142", "to_the_nearest_spectators_Å": ["H41–H(l) 1.95", "H3–H(l) 2.04", "H22–H(l) 2.18"], "structure_Å": "Mo1 0.00 0.00 1.79; C2 1.85 3.55 2.64; H3 2.18 4.13 3.52; H4 2.34 3.97 1.75; H5 0.76 3.67 2.53; C6 2.21 2.08 2.83; C7 1.75 1.67 4.24; H8 2.24 0.74 4.57; H9 2.04 2.46 4.95; H10 0.66 1.54 4.30; C11 3.73 1.89 2.80; H12 4.16 2.26 1.86; H13 4.19 2.44 3.63; H14 3.98 0.83 2.92; N15 1.57 1.31 1.72; C16 -1.72 3.06 3.60; H17 -1.70 3.45 2.57; H18 -0.74 3.22 4.07; H19 -2.48 3.63 4.17; C20 -2.11 1.57 3.59; C21 -3.55 1.44 3.07; H22 -3.84 0.39 2.98; H23 -3.64 1.92 2.09; H24 -4.24 1.94 3.76; C25 -2.04 0.99 5.02; H26 -1.03 1.05 5.43; H27 -2.35 -0.07 5.01; H28 -2.72 1.55 5.67; N29 -1.19 0.82 2.75; C30 0.70 -1.49 4.48; H31 1.15 -2.47 4.70; H32 -0.39 -1.58 4.49; H33 0.99 -0.78 5.27; N34 1.15 -0.98 3.19; C35 2.34 -1.35 2.74; H36 1.94 -2.35 1.19; H37 2.95 -2.05 3.32; H38 2.82 -0.77 1.96; C39 -0.51 -3.27 2.30; H40 -0.86 -3.35 3.34; H41 -0.87 -4.15 1.74; H42 0.58 -3.27 2.26; N43 -1.06 -2.04 1.68; C44 -2.49 -1.95 2.07; H45 -2.99 -1.16 1.51; H46 -3.00 -2.91 1.86; H47 -2.55 -1.73 3.15; Mo(s) 0.56 -0.28 -1.28; Si(s) -1.77 0.54 -0.59; Si(s) -0.85 -2.21 -0.17; Si(s) 1.92 1.40 0.03; Si(s) 1.58 -2.60 -0.34; H(l) -1.90 -5.79 1.93; H(l) 1.70 6.09 3.20; H(l) -5.54 -0.79 2.28"}}, "notes": ["Mo((CH3)3CN)2(N(CH3)2)2* is bound differently on the clean face (Mo to 1 Mo and 2 Si; N to 1 Si (×2)), so the two faces' values are of unlike states.", "In RPBE the reactant lies above the free molecule at this structure, so barriers and rates from that state mean little there."], "notes_on_the_results": {"doubts": ["The clean face's top moves an atom of the slab by 0.81 Å, so it doesn't simply lie on the face as that was cut."]}, "run_times": ["a search for a fragment's layers with the learned potential PET-MAD (229 atoms): 10,271 s on 16 vCPUs (AMD EPYC).", "anneals by molecular dynamics, and relaxations with a learned potential, and not DFT (148 atoms): 136 s on one shared H100.", "relaxations with a learned potential, and not DFT (148 atoms): 2 s on one shared H100.", "rev-vdW-DF2 relaxation of a slab in our DFT code, 4 runs (148 atoms): 259 to 589 s each on 16 vCPUs (AMD EPYC, Intel Xeon).", "rev-vdW-DF2 single point on a slab in our DFT code, with a search for lower electronic states, 4 runs (148 to 195 atoms): 38 to 767 s each on 16 vCPUs (AMD EPYC, Intel Xeon).", "a search for a fragment's poses with the learned potential PET-MAD (159 atoms): 3,012 s on 16 vCPUs (AMD EPYC).", "a search for a step's saddles with the learned potential PET-MAD, 3 runs (159 to 195 atoms): 1,584 to 4,067 s each on 16 vCPUs (AMD EPYC, Intel Xeon).", "a search for a fragment's poses among spectators with the learned potential PET-MAD (195 atoms): 3,075 s on 16 vCPUs (Intel Xeon).", "rev-vdW-DF2 search for a saddle and its ends in our DFT code, with the learned potential PET-MAD choosing the steps, 3 runs (195 atoms): 1,338 to 3,247 s each on 16 vCPUs (AMD EPYC, Intel Xeon).", "r²SCAN+rVV10 single point on a slab in our DFT code, with a search for lower electronic states, 2 runs (148 to 195 atoms): 348 to 543 s each on 16 vCPUs (Intel Xeon).", "optB88-vdW single point on a slab in our DFT code, with a search for lower electronic states, 2 runs (148 to 195 atoms): 48 to 154 s each on 16 vCPUs (AMD EPYC, Intel Xeon).", "RPBE single point on a slab in our DFT code, with a search for lower electronic states, 2 runs (148 to 195 atoms): 46 to 63 s each on 16 vCPUs (Intel Xeon).", "rev-vdW-DF2 force constants of an adsorbate by finite differences in our DFT code, 8 runs (195 atoms): 774 to 1,826 s each on 16 vCPUs (AMD EPYC, Intel Xeon)."]}